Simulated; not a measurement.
{"formula": "KTl2NbO4", "space_group": "Pmn2_1", "property": "orbital make-up of the electronic states", "method": {"name": "r²SCAN+rVV10, with Löwdin's projections of the states", "program": "our DFT code", "known_error": "In our tests on 61 crystals, our DFT code and VASP agreed within 0.05 eV on a centre and 1 point on a share nine times in ten, but another choice of orbitals often changes a share by 10 to 60% of itself, and typically moves a centre by 0.1 eV, or by 0.3 for an early metal's d and 0.7 for a metal's p."}, "notes": ["Our DFT code projects the states on free atoms' orbitals, made orthogonal by Löwdin's method, and our own script averages over energy, so counts and shares are approximate.", "A shell's centre is the mean energy of the middle 80% of its filled states, over all its element's atoms, and its marks are the means around their 10% and 90% points. Its count includes its share of the bonds, so a formally empty shell has one too.", "What a shell has below the lowest energy that is counted, as in the 2s bands of N, O and F, is left out, so its count can be short.", "Energies are from the valence-band top, and states are counted down to −12 eV, or −17 for K 3p and Tl 6s. A shell may have gaps between its marks, so its centre is a mean and needn't be a level. Weight in a distant band can pull a mark far out, and the centre too.", "The shares of the highest filled and the lowest empty state are means over any states that are degenerate with them. Those within 0.3 eV can differ, since a flatter band nearby can outweigh that state.", "The rest of the states lies in shells that aren't named, such as most elements' outer s, or in no orbital, as between the atoms. Most metals' empty p shells aren't projected on, so their neighbours' counts and shares take in part of that weight.", "These states are calculated without spin–orbit coupling, which would split Tl 6p.", "The remaining notes are on the crystal's structure and ground state.", "The gap in r²SCAN+rVV10 is typically 20 to 30% too narrow, by our tests.", "With spin–orbit coupling a gap in r²SCAN+rVV10 is usually too narrow, so it needn't be nearer the real one than the gap without."], "structure": {"cell": {"a": 7.912, "b": 7.622, "c": 5.712}, "sites": [["K", "2a", 0, 0.1684, 0], ["Tl", "4b", 0.2601, 0.3392, 0.5018], ["Nb", "2a", 0, 0.8966, 0.4921], ["O", "2a", 0, 0.1418, 0.5216], ["O", "2a", 0, 0.8399, 0.174], ["O", "4b", 0.189, 0.8086, 0.6366]], "relaxed_in": "r²SCAN+rVV10", "starting_structure": "a calculated one from the Alexandria database"}, "values": {"filled_shells": {"K 3p": {"electrons_per_atom": 5.9, "centre_eV": -12.38, "lower_mark_eV": -12.5, "upper_mark_eV": -12.3}, "Tl 6s": {"electrons_per_atom": 1.7, "centre_eV": -3.6, "lower_mark_eV": -5.6, "upper_mark_eV": -0.5}, "Tl 6p": {"electrons_per_atom": 0.7, "centre_eV": -2.63, "lower_mark_eV": -4.9, "upper_mark_eV": -0.8}, "Nb 4d": {"electrons_per_atom": 2.7, "centre_eV": -3.52, "lower_mark_eV": -4.9, "upper_mark_eV": -2.4}, "O 2p": {"electrons_per_atom": 4.9, "centre_eV": -2.48, "lower_mark_eV": -4.4, "upper_mark_eV": -1.2}}, "shares_within_0.3_eV_of_the_valence_band_top_percent": {"O 2p": 47, "Tl 6s": 43, "Tl 6p": 7, "Nb 4d": 1, "the rest": 2}, "shares_within_0.3_eV_of_the_conduction_band_bottom_percent": {"Tl 6p": 70, "O 2p": 7, "Nb 4d": 5, "Tl 6s": 1, "the rest": 17}, "shares_of_the_highest_filled_state_percent": {"Tl 6s": 50, "O 2p": 43, "Tl 6p": 5, "Nb 4d": 1, "the rest": 1}, "shares_of_the_lowest_empty_state_percent": {"Tl 6p": 70, "Nb 4d": 6, "O 2p": 2, "Tl 6s": 1, "the rest": 21}}, "ground_state": {"method": "r²SCAN+rVV10", "program": "our DFT code", "energy_above_hull_meV_per_atom": 93, "magnetic_order": "none"}, "notes_on_the_results": {"notes": ["The highest energy at which K 3p holds most of the states is −12.23 eV, and the next band begins 1.95 eV above that."]}, "run_times": {"this_property": ["Our DFT code, r²SCAN+rVV10 single point with density of states (16 atoms, 80 k-points, 560-point k-mesh for the density of states): 72 s on 16 vCPUs (Intel Xeon)."]}}